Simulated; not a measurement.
{"formula": "LuTa7O19", "space_group": "P-6c2", "property": "relaxed structure and formation energy", "method": {"name": "r²SCAN", "program": "dft", "known_error": "On oxides and halides in our tests, it missed measured formation enthalpies by 0.07 eV per atom and volumes by 1% on average. Its competing phases and elements may have used one too. Put on one zero, their energies agreed within 0.13 meV per atom in nine of ten, but about one magnetic run in fifty ended in another state."}, "notes": ["A learned potential took the relaxation's first steps, and DFT finished it. No distortion of lower symmetry was looked for, except any that an order of spins or orbitals brings, so the crystal may be unstable against one.", "The values with spin–orbit coupling rest on a further run, with no atom moved. All the others leave it out.", "The hull is built from a list of measured and predicted phases of these elements, in the same method. Most of those were relaxed by a learned potential and then loosely by DFT, which in a few left the potential's cell as it was.", "In our tests the cohesive energies of 22 transition metals missed by 0.4 eV per atom on average, and a compound carries its elements' errors in proportion.", "A label such as Ta1 counts that element's sites, in the structure's order.", "The formation energy is relative to hcp Lu (ferromagnetic in r²SCAN, unlike the real metal; the moments lower that metal by about 25 meV per Lu atom), bcc Ta and O₂ molecules.", "Our list of phases has no other structure of this formula, so none was compared.", "The relaxed crystal is itself among the listed phases, one from the Materials Project.", "In a wide-gap oxide of Ti, V, Nb, Ta, Mo or W, the gap in r²SCAN is typically 0 to 15% below the measured edge of absorption, by our tests.", "With spin–orbit coupling a gap in r²SCAN is usually too narrow, so it needn't be nearer the real one than the gap without."], "caution": "Some of these results are doubtful; see the notes after them.", "values": {"formation_energy_eV_per_atom": -3.181, "energy_above_hull_meV_per_atom": 5, "cohesive_energy_eV_per_atom": 7.4, "band_gap_eV": 3.81, "gap_is_direct": false, "least_direct_gap_eV": 3.83, "density_g_per_cm3": 8.75, "volume_Å3_per_atom": 12.26, "magnetic_order": "none", "formation_energy_with_spin_orbit_eV_per_atom": -3.176, "band_gap_with_spin_orbit_eV": 3.64, "least_direct_gap_with_spin_orbit_eV": 3.72, "dimensions_of_bonding": 3, "is_polar": false, "nearest_neighbours_Å": {"Ta–O": 1.91, "Lu–O": 2.36}, "neighbours": {"Lu": "8 O (6 at 2.36 and 2 at 2.61 Å)", "Ta1": "6 O at 2.00 Å [TaO₆ octahedron, angles 76 to 101°]", "Ta2": "7 O (6 at 1.91 to 2.04 and 1 at 2.44 Å) [TaO₇ pentagonal bipyramid]", "O1": "3 Ta at 2.04 Å and 1 Lu at 2.61 Å", "O2": "3 Ta at 2.00 Å", "O3": "2 Ta at 1.91 Å (160° apart)", "O4": "2 Ta at 2.00 and 2.03 Å (132° apart) and 1 Lu at 2.36 Å", "O5": "3 Ta (2 at 1.98 and 1 at 2.44 Å, the nearest two 156° apart)"}, "shortest_distances_of_other_pairs_Å": {"Ta–Ta": 3.44, "Lu–Ta": 3.58}, "lowest_mixture_of_other_formulas": [{"formula": "Ta2O5", "space_group": "C2/c", "share_of_atoms": 0.778, "formation_energy_eV_per_atom": -3.09, "structure_is_by_analogy": true}, {"formula": "LuTaO4", "space_group": "P2/c", "share_of_atoms": 0.222, "formation_energy_eV_per_atom": -3.525, "structure_is_from": "the Materials Project"}], "energy_above_that_mixture_meV_per_atom": 5}, "structure": {"cell": {"a": 6.202, "c": 19.881}, "sites": [["Lu", "2a", 0, 0, 0], ["Ta", "2c", "1/3", "2/3", 0], ["Ta", "12l", 0.0268, 0.333, 0.1556], ["O", "4g", 0, 0, 0.1314], ["O", "4h", "1/3", "2/3", 0.1654], ["O", "6k", 0.0457, 0.2909, 0.25], ["O", "12l", 0.0963, 0.3742, 0.0554], ["O", "12l", 0.4206, 0.0869, 0.6531]], "relaxed_in": "r²SCAN", "before_relaxation": {"source": "a calculated one from the Materials Project", "space_group": "P-6c2", "cell": {"a": 6.248, "c": 20.04}, "sites": [["Lu", "2a", 0, 0, 0], ["Ta", "2c", "1/3", "2/3", 0], ["Ta", "12l", 0.0271, 0.3329, 0.1552], ["O", "4g", 0, 0, 0.1305], ["O", "4h", "1/3", "2/3", 0.1659], ["O", "6k", 0.0401, 0.2903, 0.25], ["O", "12l", 0.0932, 0.3734, 0.0549], ["O", "12l", 0.4194, 0.0856, 0.6531]]}}, "notes_on_the_results": {"notes": ["Through its 8 O, Lu shares edges with 9 Ta. Through its 6 O, Ta1 shares edges with 3 Lu, and corners with 6 Ta (Ta–O–Ta 132°). Through its 7 O, Ta2 shares edges with 1 Lu and 4 Ta, and corners with 4 Ta.", "No moments survive from a start with parallel spins.", "The band gap is indirect, from Γ to a point near k = (0.29, 0.24, 0). The least direct gap lies at K. Here k is in the reciprocal axes of the conventional cell.", "Its band edges weren't searched for again with spin–orbit coupling, so its gap with that may be too wide."]}, "run_times": {"relaxation_and_ground_state": ["The learned potential PET-MAD, first guess at the structure, which DFT may not use (54 atoms): 13 s on 4 vCPUs (Intel Xeon).", "r²SCAN single point, 3 runs (54 atoms): from 17 s (16 k-points) to 1.7 min (32 k-points, spin-polarised) on 4 vCPUs (AMD EPYC), summing to 2.8 min.", "r²SCAN relaxation (54 atoms, 32 k-points, 5 steps): 22 s on 16 vCPUs (AMD EPYC).", "r²SCAN single point with band energies, 2 runs (54 atoms, 32 k-points): 54 s (bands at 13 k-points) and 3.6 min (bands at 41 k-points) on 4 vCPUs (Intel Xeon).", "r²SCAN+SOC single point with band energies (54 atoms, 16 k-points, bands at 10 k-points): 58 s on 16 vCPUs (AMD EPYC).", "Together these used 51 vCPU-minutes."]}}